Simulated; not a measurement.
{"formula": "Sr2MgAs2", "space_group": "Cmc2_1", "property": "infrared spectrum", "method": {"name": "r²SCAN+rVV10, from the harmonic vibrations at Γ and the Born charges, with the response to a field in r²SCAN", "program": "dft", "known_error": "In our tests of r²SCAN on 200 measured infrared and Raman lines of 41 crystals, half of the frequencies were within 1.6% and nine in ten within 7%, soft ones worst, but no intensity was compared with a measurement."}, "notes": ["By symmetry, the optical modes are 5A2, seen in Raman spectra alone; and 9A1 + 4B1 + 9B2, seen in both Raman and infrared spectra.", "Only a few kinds of bond are examined in naming a mode's motion, so it may also stretch others.", "The lines are at their harmonic, transverse frequencies. Stability away from Γ wasn't calculated. Intensities are areas, averaged over directions and for a mole of the formula as it's written. A relative one has the largest as 100, and is null where symmetry forbids the line. Brackets give the direction of the field that is absorbed. Only the main shares of the kinetic energy are given.", "The remaining notes are on the crystal's structure and ground state.", "The gap in r²SCAN+rVV10 is typically 20 to 30% too narrow, by our tests."], "caution": "Some of these results are doubtful; see the notes after them.", "structure": {"cell": {"a": 4.438, "b": 16.758, "c": 7.66}, "sites": [["Sr", "4a", 0, 0.0366, 0], ["Sr", "4a", 0, 0.2037, 0.3339], ["Mg", "4a", 0, 0.405, 0.1493], ["As", "4a", 0, 0.1713, 0.7329], ["As", "4a", 0, 0.44, 0.7966]], "relaxed_in": "r²SCAN+rVV10", "starting_structure": "a calculated one, made by putting other elements into a structure from the Materials Project or the Crystallography Open Database and relaxing it with the learned potential PET-OMat"}, "values": {"infrared_active_lines": 22, "strongest_line_cm-1": 151, "its_intensity_km_per_mol": 263, "total_intensity_km_per_mol": 1397, "highest_polar_longitudinal_frequency_cm-1": 308, "lines": [{"frequency_cm-1": 79, "symmetry": "A1 (∥ c)", "relative_intensity": 2, "raman_active": true, "kinetic_energy": "As 51%, Sr 47%"}, {"frequency_cm-1": 81, "symmetry": "A2", "relative_intensity": null, "raman_active": true, "kinetic_energy": "Sr 81%, As 18%"}, {"frequency_cm-1": 85, "symmetry": "B1 (∥ a)", "relative_intensity": 3, "raman_active": true, "kinetic_energy": "Sr 86%"}, {"frequency_cm-1": 87, "symmetry": "B2 (∥ b)", "relative_intensity": 0, "raman_active": true, "kinetic_energy": "Sr 63%, As 30%"}, {"frequency_cm-1": 92, "symmetry": "A1 (∥ c)", "relative_intensity": 2, "raman_active": true, "kinetic_energy": "Sr 87%"}, {"frequency_cm-1": 100, "symmetry": "A1 (∥ c)", "relative_intensity": 0, "raman_active": true, "kinetic_energy": "Sr 65%, As 34%"}, {"frequency_cm-1": 109, "symmetry": "A2", "relative_intensity": null, "raman_active": true, "kinetic_energy": "Sr 85%"}, {"frequency_cm-1": 115, "symmetry": "B2 (∥ b)", "relative_intensity": 22, "raman_active": true, "kinetic_energy": "As 55%, Sr 41%"}, {"frequency_cm-1": 124, "symmetry": "A2", "relative_intensity": null, "raman_active": true, "kinetic_energy": "As 64%, Sr 26%"}, {"frequency_cm-1": 128, "symmetry": "B2 (∥ b)", "relative_intensity": 47, "raman_active": true, "kinetic_energy": "Sr 61%, As 36%"}, {"frequency_cm-1": 131, "symmetry": "A2", "relative_intensity": null, "raman_active": true, "kinetic_energy": "As 92%"}, {"frequency_cm-1": 133, "symmetry": "B1 (∥ a)", "relative_intensity": 8, "raman_active": true, "kinetic_energy": "As 74%, Sr 18%"}, {"frequency_cm-1": 140, "symmetry": "A1 (∥ c)", "relative_intensity": 20, "raman_active": true, "kinetic_energy": "Sr 58%, As 40%"}, {"frequency_cm-1": 140, "symmetry": "B2 (∥ b)", "relative_intensity": 15, "raman_active": true, "kinetic_energy": "Sr 72%, As 15%"}, {"frequency_cm-1": 142, "symmetry": "A1 (∥ c)", "relative_intensity": 20, "raman_active": true, "kinetic_energy": "As 71%, Sr 28%"}, {"frequency_cm-1": 146, "symmetry": "A1 (∥ c)", "relative_intensity": 18, "raman_active": true, "kinetic_energy": "As 53%, Sr 36%"}, {"frequency_cm-1": 151, "symmetry": "B1 (∥ a)", "relative_intensity": 100, "raman_active": true, "kinetic_energy": "As 55%, Sr 45%"}, {"frequency_cm-1": 154, "symmetry": "B2 (∥ b)", "relative_intensity": 6, "raman_active": true, "kinetic_energy": "As 64%, Sr 35%"}, {"frequency_cm-1": 161, "symmetry": "A1 (∥ c)", "relative_intensity": 35, "raman_active": true, "kinetic_energy": "As 74%, Sr 21%"}, {"frequency_cm-1": 165, "symmetry": "B2 (∥ b)", "relative_intensity": 27, "raman_active": true, "kinetic_energy": "As 57%, Sr 43%"}, {"frequency_cm-1": 168, "symmetry": "B2 (∥ b)", "relative_intensity": 6, "raman_active": true, "kinetic_energy": "As 88%"}, {"frequency_cm-1": 190, "symmetry": "A1 (∥ c)", "relative_intensity": 60, "raman_active": true, "kinetic_energy": "Mg 80%, As 18%", "motion": "stretches Mg–As"}, {"frequency_cm-1": 227, "symmetry": "B2 (∥ b)", "relative_intensity": 3, "raman_active": true, "kinetic_energy": "Mg 72%, Sr 22%", "motion": "stretches Mg–As"}, {"frequency_cm-1": 266, "symmetry": "B2 (∥ b)", "relative_intensity": 38, "raman_active": true, "kinetic_energy": "Mg 91%", "motion": "stretches Mg–As"}, {"frequency_cm-1": 277, "symmetry": "A1 (∥ c)", "relative_intensity": 11, "raman_active": true, "kinetic_energy": "Mg 85%", "motion": "stretches Mg–As"}, {"frequency_cm-1": 285, "symmetry": "B1 (∥ a)", "relative_intensity": 87, "raman_active": true, "kinetic_energy": "Mg 84%", "motion": "stretches Mg–As"}, {"frequency_cm-1": 286, "symmetry": "A2", "relative_intensity": null, "raman_active": true, "kinetic_energy": "Mg 85%", "motion": "stretches Mg–As"}]}, "ground_state": {"method": "r²SCAN+rVV10", "program": "dft", "energy_above_hull_meV_per_atom": 0, "magnetic_order": "none"}, "notes_on_the_results": {"notes": ["The second strongest line, at 285 cm⁻¹, is 87% as strong as the strongest, so a small error could make them change places.", "The Born charges, as means over directions and each element's atoms, are 2.18 for Sr, 1.68 for Mg and −3.02 for As. A line's dipole needn't follow from the mean Born charges, since their principal values run from 1.52 to 3.00 for Sr."]}, "run_times": {"this_property": ["r²SCAN+rVV10 finite-difference Γ-point phonons with their ground state (10 atoms, 48 k-points): 1.7 min on 16 vCPUs (Intel Xeon).", "r²SCAN DFPT permittivity and Born charges with their ground state (10 atoms, 48 k-points, 162-point k-mesh for the density and further k-points of its own for the field's response): 80 s on 16 vCPUs (AMD EPYC).", "Together these used 49 vCPU-minutes."]}}